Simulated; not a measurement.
{"series": "Core levels after adsorption of N2H4 on the bare (100) faces of group IV", "what_changes": "the crystal", "about": "These values are gathered from the members' own records, and the series may have further members that aren't given here. A pair of members is compared in the methods that have both. The methods disagree on it if two put it in opposite orders, each by more than any stated margin, and it's otherwise too close to tell if one is within that margin. Signs are counted likewise. A percentage is null where the mean size is within the margin. Agreement between methods doesn't show that they're right.", "quantities": [{"quantity": "N 1s binding energy from the clean face's vacuum level, in eV", "methods_and_checks": ["Plane-wave PAW DFT in VASP 6.6.1, as the difference of total energies with and without a core hole, corrected on a surface for the hole's periodic images. Each functional takes the same structure, which r²SCAN+rVV10 in our DFT code relaxed, mostly from a learned potential's proposal. Each element's binding energies are tied to one measured line, so the functionals' agreement on their size shows little, and it's their changes between members that test them. The runs have a frozen core, and on our test molecules r²SCAN's 2p shifts of Al, Si, P and S were on average 6 to 7% larger than all-electron PySCF's, by up to 0.6 eV, and some metals' were off by as large a share or more. A small shift whose initial- and final-state parts nearly cancel can be off by a larger one. A member with unlike atoms of an element gives the sort that its note names. Unless the quantity names an element, that atom can be of another element from one member to the next, as the one that binds comes first. Outside metals each face has its own zero, its vacuum level, so a change of binding energy between faces includes that of their potentials, and spectra wouldn't show it as it stands. Members can differ in their site and coverage, and their own records have the known errors."], "members": [{"member": "bare Si(100), with buckled dimers (p(2×2))", "note": "1s of N in N2H4, bonded to 2 H and N, and to Si of the surface", "r²SCAN": 407.12, "HSE06": 407.13, "PBEsol": 406.99}, {"member": "bare Si₀.₅Ge₀.₅(100), with buckled dimers (p(2×2))", "note": "1s of N in N2H4, bonded to 2 H and N, and to Si of the surface", "r²SCAN": 406.99, "HSE06": 407.0, "PBEsol": 406.85}, {"member": "bare Ge(100), with buckled dimers (p(2×2))", "note": "1s of N in N2H4, bonded to 2 H and N, and to Ge of the surface", "r²SCAN": 406.48, "HSE06": 406.47, "PBEsol": 406.39}], "agreement": {"margin": 0.1, "all methods": {"on_each_member's_sign": {"agree": 3, "disagree": 0}, "on_each_pair's_order": {"agree": 3, "disagree": 0}}, "HSE06 against r²SCAN": {"on_each_member's_sign": {"agree": 3, "disagree": 0}, "on_each_pair's_order": {"agree": 3, "disagree": 0}, "mean_difference": 0.00333, "mean_absolute_difference_as_percent_of_the_mean_size": 0.0, "mean_absolute_difference_in_changes_between_members_as_percent_of_their_mean_size": 3.1}, "PBEsol against r²SCAN": {"on_each_member's_sign": {"agree": 3, "disagree": 0}, "on_each_pair's_order": {"agree": 3, "disagree": 0}, "mean_difference": -0.12, "mean_absolute_difference_as_percent_of_the_mean_size": 0.0, "mean_absolute_difference_in_changes_between_members_as_percent_of_their_mean_size": 7.8}}}, {"quantity": "shift from free N2H4's N bonded to 2 H and N, in eV", "methods_and_checks": ["Plane-wave PAW DFT in VASP 6.6.1, as the difference of total energies with and without a core hole, corrected on a surface for the hole's periodic images. Each functional takes the same structure, which r²SCAN+rVV10 in our DFT code relaxed, mostly from a learned potential's proposal. Each element's binding energies are tied to one measured line, so the functionals' agreement on their size shows little, and it's their changes between members that test them. The runs have a frozen core, and on our test molecules r²SCAN's 2p shifts of Al, Si, P and S were on average 6 to 7% larger than all-electron PySCF's, by up to 0.6 eV, and some metals' were off by as large a share or more. A small shift whose initial- and final-state parts nearly cancel can be off by a larger one. A member with unlike atoms of an element gives the sort that its note names. Unless the quantity names an element, that atom can be of another element from one member to the next, as the one that binds comes first. Outside metals each face has its own zero, its vacuum level, so a change of binding energy between faces includes that of their potentials, and spectra wouldn't show it as it stands. Members can differ in their site and coverage, and their own records have the known errors."], "members": [{"member": "bare Si(100), with buckled dimers (p(2×2))", "note": "1s of N in N2H4, bonded to 2 H and N, and to Si of the surface; counted from free N2H4's N bonded to 2 H and N", "r²SCAN": 1.16, "HSE06": 1.14, "PBEsol": 0.99}, {"member": "bare Si₀.₅Ge₀.₅(100), with buckled dimers (p(2×2))", "note": "1s of N in N2H4, bonded to 2 H and N, and to Si of the surface; counted from free N2H4's N bonded to 2 H and N", "r²SCAN": 1.03, "HSE06": 1.01, "PBEsol": 0.85}, {"member": "bare Ge(100), with buckled dimers (p(2×2))", "note": "1s of N in N2H4, bonded to 2 H and N, and to Ge of the surface; counted from free N2H4's N bonded to 2 H and N", "r²SCAN": 0.52, "HSE06": 0.48, "PBEsol": 0.39}], "agreement": {"margin": 0.1, "all methods": {"on_each_member's_sign": {"agree": 3, "disagree": 0}, "on_each_pair's_order": {"agree": 3, "disagree": 0}}, "HSE06 against r²SCAN": {"on_each_member's_sign": {"agree": 3, "disagree": 0}, "on_each_pair's_order": {"agree": 3, "disagree": 0}, "mean_difference": -0.0267, "mean_absolute_difference_as_percent_of_the_mean_size": 3.0, "mean_absolute_difference_in_changes_between_members_as_percent_of_their_mean_size": 3.1}, "PBEsol against r²SCAN": {"on_each_member's_sign": {"agree": 3, "disagree": 0}, "on_each_pair's_order": {"agree": 3, "disagree": 0}, "mean_difference": -0.16, "mean_absolute_difference_as_percent_of_the_mean_size": 17.7, "mean_absolute_difference_in_changes_between_members_as_percent_of_their_mean_size": 7.8}}}, {"quantity": "shift from the substrate's own line, of a surface atom that the species has changed, in eV", "methods_and_checks": ["Plane-wave PAW DFT in VASP 6.6.1, as the difference of total energies with and without a core hole, corrected on a surface for the hole's periodic images. Each functional takes the same structure, which r²SCAN+rVV10 in our DFT code relaxed, mostly from a learned potential's proposal. Each element's binding energies are tied to one measured line, so the functionals' agreement on their size shows little, and it's their changes between members that test them. The runs have a frozen core, and on our test molecules r²SCAN's 2p shifts of Al, Si, P and S were on average 6 to 7% larger than all-electron PySCF's, by up to 0.6 eV, and some metals' were off by as large a share or more. A small shift whose initial- and final-state parts nearly cancel can be off by a larger one. A member with unlike atoms of an element gives the sort that its note names. Unless the quantity names an element, that atom can be of another element from one member to the next, as the one that binds comes first. Outside metals each face has its own zero, its vacuum level, so a change of binding energy between faces includes that of their potentials, and spectra wouldn't show it as it stands. Members can differ in their site and coverage, and their own records have the known errors."], "members": [{"member": "bare Si(100), with buckled dimers (p(2×2))", "note": "2p3/2 of surface Si bonded to 3 Si, and to N of the species", "r²SCAN": 0.7, "HSE06": 0.73, "PBEsol": 0.64}, {"member": "bare Si₀.₅Ge₀.₅(100), with buckled dimers (p(2×2))", "note": "2p3/2 of surface Si bonded to 2 Si and Ge, and to N of the species", "r²SCAN": 0.56, "HSE06": 0.6, "PBEsol": 0.51}, {"member": "bare Ge(100), with buckled dimers (p(2×2))", "note": "3d5/2 of surface Ge bonded to 3 Ge, and to N of the species", "r²SCAN": 0.36, "HSE06": 0.41, "PBEsol": 0.33}], "agreement": {"margin": 0.1, "all methods": {"on_each_member's_sign": {"agree": 3, "disagree": 0}, "on_each_pair's_order": {"agree": 3, "disagree": 0}}, "HSE06 against r²SCAN": {"on_each_member's_sign": {"agree": 3, "disagree": 0}, "on_each_pair's_order": {"agree": 3, "disagree": 0}, "mean_difference": 0.04, "mean_absolute_difference_as_percent_of_the_mean_size": 7.4, "mean_absolute_difference_in_changes_between_members_as_percent_of_their_mean_size": 5.9}, "PBEsol against r²SCAN": {"on_each_member's_sign": {"agree": 3, "disagree": 0}, "on_each_pair's_order": {"agree": 3, "disagree": 0}, "mean_difference": -0.0467, "mean_absolute_difference_as_percent_of_the_mean_size": 8.6, "mean_absolute_difference_in_changes_between_members_as_percent_of_their_mean_size": 8.8}}}]}